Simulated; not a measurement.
{"formula": "Ti4SnS8", "space_group": "R-3m", "property": "surface energy and work function", "of": {"face": "(0 0 0 1)", "termination": "half a plane of Sn, with 4 S at 1.96 Å beneath it as cut"}, "method": {"name": "r²SCAN on a slab", "program": "dft", "known_error": "In our r²SCAN tests on four faces of Fe and Ni, work functions were 0.25 to 1.0 eV too low, and Fe's mean surface energy matched measurement; other magnets' are untested."}, "notes": ["The slab was started in the crystal's magnetic order, and no other was tried at the face.", "The surface stress is rough: in our test on one face of a metal, it went from 0.8 to 1.9 N/m with the mesh and the thickness.", "The moments are sizes, for each element's outermost atoms, however deep those lie. Each is within a sphere whose radius is about 0.4 of its atom's shortest bond, so a change in that bond at the face changes the value by that alone.", "The cut leaves half of one plane on each side, and a face that ends in a whole plane can have very different values.", "The cut breaks 7.3 Sn–S (2.78 Å) bonds per nm², for the two new faces together.", "The slab is bare and stoichiometric. A learned potential (PET-OMat) chose its cut and starting positions, from which r²SCAN relaxed it. A reconstruction may have been missed, and no other thickness was tried.", "The values leave out spin–orbit coupling.", "The remaining notes are on the crystal's structure and ground state.", "Without a U, r²SCAN can turn an insulating sulfide or selenide with moments into a metal, as r²SCAN did GaV₄S₈ in our tests, though most such metals had no gap in HSE06 either."], "caution": "Some of these results are doubtful; see the notes after them.", "structure": {"cell": {"a": 6.872, "c": 20.342}, "sites": [["Ti", "3a", 0, 0, 0], ["Ti", "9e", 0.5, 0, 0], ["Sn", "3b", 0, 0, 0.5], ["S", "6c", 0, 0, 0.2645], ["S", "18h", 0.1664, 0.8336, 0.0709]], "relaxed_in": "r²SCAN", "starting_structure": "a calculated one from the Alexandria database", "slab": {"atoms": 52, "thickness_A": 13.6, "surface_cell": {"a": 6.87, "b": 11.9, "gamma": 90.0}}}, "values": {"surface_energy_J_per_m2": 0.15, "work_function_eV": 4.3, "tensile_surface_stress_averaged_over_directions_N_per_m": -0.3, "outer_atoms_move_out_from_slab_middle_A": {"Sn": -0.35}, "moment_within_spheres_of_topmost_atoms_μB": {"Ti": {"least": 0.01, "greatest": 0.42}}, "their_moment_within_spheres_in_the_crystal_μB": {"Ti": 0.23}}, "ground_state": {"method": "r²SCAN", "program": "dft", "energy_above_hull_meV_per_atom": 15, "magnetic_order": "ferromagnetic", "kind_of_order_is_decided_in_this_method": false}, "notes_on_the_results": {"notes": ["The surface energy is so low that long-range dispersion forces, which r²SCAN lacks, may add much to it.", "The atoms of so soft a crystal can stay where the learned potential left them, with forces under the limit, so the outer atoms' moves are unsure.", "The remaining notes are on the crystal's structure and ground state.", "The magnetic order is undecided, since the lowest states are too close to rank with confidence. DFT often gives a metal weak moments that the real one lacks, so this one's may not be real."]}, "run_times": {"this_property": ["The learned potential PET-OMat, first guess at the structure, which DFT may not use (13 atoms): 9 s on 4 vCPUs (AMD EPYC).", "The learned potential PET-OMat, screening and relaxations of candidate slabs, 3 runs (at most 96 atoms): from 94 s (1 face) to 4.6 min (13 faces) on 16 vCPUs (AMD EPYC), summing to 8.2 min.", "r²SCAN relaxation in a fixed cell, 3 runs (spin-polarised, cell with vacuum): from 93 s (39 atoms, 30 k-points, 6 steps) to 4.7 min (52 atoms, 24 k-points, 6 steps) on 16 vCPUs, summing to 9.5 min.", "r²SCAN single point, 6 runs (spin-polarised): from 88 s (13 atoms, 768 k-points) to 3.8 min (26 atoms, 400 k-points) on 16 vCPUs (Intel Xeon), summing to 14 min.", "Together these used 8.4 vCPU-hours.", "These runs were for 3 cuts of its faces together."]}}